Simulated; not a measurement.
{"formula": "Mn2Fe4Ga2C", "space_group": "P4/mmm", "property": "electric field gradients and quadrupole couplings", "method": {"name": "r²SCAN", "program": "dft", "known_error": "In our tests on 74 crystals, none a known magnet or with a U, 83 quadrupole couplings lay typically 10% from the measured ones, but small ones can be far off, and in four salts with nearly degenerate d orbitals Fe's Mössbauer splittings were mostly 1.6 to 3 times too large."}, "notes": ["The gradients are for atoms at rest. Vzz is the tensor's principal value of largest size. A coupling is the size of eQVzz/h, for the isotope's tabulated quadrupole moment Q (Stone, IAEA, INDC(NDS)-0833, 2021). A site's number counts its element's sites in the structure's order.", "The gradients are those of the magnetic state, whose order, uneven filling of the orbitals or slight distortion can give a site a gradient or an asymmetry that the structure's symmetry forbids. Where it makes a site's atoms differ, the largest is given. An NQR line leaves out the hyperfine field of that order, which would split it.", "The remaining notes are on the crystal's structure and ground state.", "r²SCAN puts the magnetic metals Cr, Fe and Co too low in energy beside many of their compounds, so one that has been made can seem unstable, most of all where that element is among its competing phases.", "r²SCAN can give a metal moments that are too large, or that the real one lacks, and can choose the wrong order."], "caution": "Some of these results are doubtful; see the notes after them.", "structure": {"cell": {"a": 4.016, "c": 6.741}, "sites": [["Mn", "2e", 0, 0.5, 0.5], ["Fe", "2f", 0, 0.5, 0], ["Fe", "2g", 0, 0, 0.2147], ["Ga", "2h", 0.5, 0.5, 0.2347], ["C", "1b", 0, 0, 0.5]], "relaxed_in": "r²SCAN", "starting_structure": "a calculated one, made by putting other elements into a structure from the Materials Project or the Crystallography Open Database and relaxing it with the learned potential PET-OMat"}, "values": {"sites": {"Mn": {"Vzz_1e21_V_per_m2": -8.45, "asymmetry": 0.14, "isotope": "55Mn", "quadrupole_coupling_size_MHz": 67.4, "highest_NQR_line_MHz": 20.1}, "Fe1": {"Vzz_1e21_V_per_m2": -7.5, "asymmetry": 0.02}, "Fe2": {"Vzz_1e21_V_per_m2": -3.78, "asymmetry": 0.0}, "Ga": {"Vzz_1e21_V_per_m2": 0.68, "asymmetry": 0.0, "Vzz_axis": "along c", "isotope": "69Ga", "quadrupole_coupling_size_MHz": 2.82, "highest_NQR_line_MHz": 1.41}, "C": {"Vzz_1e21_V_per_m2": 0.1, "asymmetry": 0.0}}}, "ground_state": {"method": "r²SCAN", "program": "dft", "energy_above_hull_meV_per_atom": 42, "magnetic_order": "ferromagnetic"}, "notes_on_the_results": {"notes": ["By Löwdin's projections, Ga's p orbital along the axis of Vzz holds 0.89 electrons, and the two across it 0.97 each on average. These counts move charge from anions to cations, so they compare only between sites with like neighbours, and to about 0.03 electron. In our tests an imbalance of under 0.2 electron followed the gradient poorly.", "At Mn, Fe1, Fe2 and C, a coarser mesh of k-points may change the gradient by up to a quarter, or by 0.04 × 10²¹ V/m² where it is small."]}, "run_times": {"this_property": ["r²SCAN single point with electric field gradients, 2 runs (9 atoms, spin-polarised): 47 s (1,690 k-points) and 79 s (3,600 k-points) on 16 vCPUs (AMD EPYC).", "r²SCAN single point (9 atoms, 784 k-points, spin-polarised): 87 s on 4 vCPUs (AMD EPYC).", "Together these used 39 vCPU-minutes."]}}